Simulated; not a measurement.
{"formula": "Pr5Ga3", "space_group": "I4/mcm", "property": "magnetic moments under pressure", "method": {"name": "r²SCAN, from cells of slightly less and more volume with the shape and atoms relaxed, at 0 K", "program": "our DFT code", "known_error": "In our tests of r²SCAN on three strongly magnetic metals, the net moment's fall with pressure was within 12% of the measured one in two of them, but three times too small in YFe₂, and in 29 crystals whose d ln m/d ln V was 1 or more, another meta-GGA found no magnetic order in half, and typically differed by a factor of two in the rest; none of those tests used our PAW files with 4f in the core."}, "notes": ["The remaining notes are on the crystal's structure and ground state.", "Pr is calculated as trivalent, with its 4f electrons held in the core, so their moment and levels are left out. Its PAW file is pslibrary's, regenerated with an added f projector that was set by agreement with VASP."], "caution": "Some of these results are doubtful; see the notes after them.", "values": {"log_moment_slope_with_log_volume": -5.61, "hydrostatic_bulk_modulus_GPa": 45.7}, "structure": {"cell": {"a": 12.157, "c": 6.17}, "sites": [["Pr", "4b", 0, 0.5, 0.25], ["Pr", "16k", 0.0887, 0.2136, 0], ["Ga", "4a", 0, 0, 0.25], ["Ga", "8h", 0.1582, 0.6582, 0]], "relaxed_in": "r²SCAN", "starting_structure": "a calculated one from the Materials Project"}, "ground_state": {"method": "r²SCAN", "program": "our DFT code", "energy_above_hull_meV_per_atom": 19, "magnetic_order_without_4f_moments": "ferromagnetic"}, "notes_on_the_results": {"notes": ["With 2% less and more volume (steps of 0.02 in ln V), and the shape and atoms relaxed, in the same magnetic order, the pressure changes by +0.95 and −0.88 GPa, which is a bulk modulus of 45.7 GPa. Each 1% of volume changes a by 0.19% and c by 0.63%.", "The integral of the spin density's size, which is 0.08 μB per atom, changes by +11.02% when squeezed and by −11.42% when stretched, so d ln m/d ln V is −5.61. The net moment changes by +0.076 and −0.074 μB per formula unit.", "Its elastic constants didn't settle whether the structure is mechanically stable, and these results are for it with its symmetry kept.", "The remaining notes are on the crystal's structure and ground state.", "The crystal lies 19 meV per atom above another structure of this formula, a measured one (COD 1523403) in space group P4/ncc.", "DFT often gives a metal weak moments, outside its 4f shells, that the real one lacks, so this one's may not be real. In the real crystal, ordered 4f spins can induce such weak moments, and set their order."]}, "run_times": {"this_property": ["Our DFT code, r²SCAN relaxation in a fixed cell, 7 runs (16 atoms, 192 k-points, spin-polarised): from 70 s to 3.8 min (both of those: 3 steps) on 16 vCPUs, summing to 15 min."]}}